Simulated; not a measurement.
{"series": "Added F atoms in amorphous InGaZnO₄ of low density (5.53 g/cm³)", "what_changes": "the site", "about": "These values are gathered from the members' own records, and the series may have further members that aren't given here. A pair of members is compared in the methods that have both. The methods disagree on it if two put it in opposite orders, each by more than any stated margin, and it's otherwise too close to tell if one is within that margin. Signs are counted likewise. A percentage is null where the mean size is within the margin. Agreement between methods doesn't show that they're right.", "quantities": [{"quantity": "the formation energy at charge −1, in eV"}, {"quantity": "the barrier of the lowest hop found at charge −1 (F moves to another place), in eV", "methods_and_checks": ["Plane-wave PAW DFT in our DFT code, in periodic amorphous cells of about 72 metal atoms that a learned potential quenched and r²SCAN relaxed. r²SCAN found the structures, and the hybrids are single points there. DD-PBE0 has 1/ε∞ of exact exchange, and HISS is a double range-separated hybrid. Each site is an O that was chosen at random, apart from its cell's others. \"HSE06, relaxed\" is no single point, but has each structure converged again in HSE06. At each charge DFT relaxed starting structures about the site. Where a first round of those gave a form of the wanted sort, with an even number of electrons, a learned potential proposed more. The lowest form of that sort was taken, which needn't be the lowest in the cell. Where hops were searched, it then settled, step by step, into any lower minimum that it reaches with its charge kept, either over less than 0.2 eV or, if that minimum is no hop away, by a way no higher than its lowest hop. The film wasn't annealed about it. Only the ion F⁻ was searched, between the film's atoms or in the place of an O that it pushes out. The first starts lay within about 3.5 Å of the chosen O, and were followed wherever they relaxed to. A hop moves the defect by over 1.5 Å, or changes which anions are bonded to each other. It keeps its charge all the way, and in r²SCAN has a barrier back of at least 0.15 eV. Ways on which the charge leaves for a band weren't aimed at, and don't count. A move of under 2.5 Å counts only if the ion both loses a metal and gains one. Changing places with an O was hardly searched. A hop may only cross the void that it's in, and leaving that can take several times as much, so the lowest doesn't show how mobile it is. A hop's barrier is r²SCAN's highest saddle over the start, with no zero-point energy or correction for images. Where it has several, those within 0.1 eV of that one were tested too, and some lower ones, as where its prefactor is large. Its rate adds the waiting time over any of them that lengthens the wait by a quarter or more in some method. An untested one may still be the slowest. A rate is along that one way, and counts no time in any minimum but the start. A hop's end may fall further. A single hop may be undone, so these aren't the activation energies of diffusion. A hop is a site's lowest of its sort in r²SCAN, even where the defect would sooner ionise. A site has no value where none of that sort was converged, and may have none where its search suggests a lower one, so those that have one needn't be typical. Nor has it one in a method in which the hop is shallow, with a filled level at its start or a counted saddle over the conduction edge or within 0.3 eV of it. Of a site's hops that end with the same sort of bonds among anions, only the lowest counts, and none does where a lower way was left unjoined. At 14 sites of seven such defects in two compositions, r²SCAN's search was repeated with about twice the starts and paths. Two, of F and Cl in an O's place, found lower starts and hadn't ended. Of the others' 14 lowest barriers, eight stayed within 0.05 eV, and six fell, by 3 to 23%, so a lower hop is often missed. Converged again in cells four times as large, in r²SCAN at the lower cutoff, 13 barriers moved by 0.06 eV (root mean square; 4% of their mean), and one of them by about 20%. Another, which moves 26 atoms, didn't converge there. At the same structures, 94 r²SCAN barriers, none of them O₂'s, differed in VASP by 0.05 eV (root mean square; 4% of their mean), and the oxide ion's by 9%. Against the RPA at the same structures, 131 barriers of F, Cl, N₂ and the oxide ion differed by 8% in r²SCAN, 4% in HSE06, 5% in DD-PBE0 and 14% in HISS (root mean squares, over their mean of 1.3 eV). These defects' prefactors weren't tested, and nor was the harmonic approximation. We know of no measured barrier or rate that is surely this defect's, so these values are unchecked."], "members": [{"member": "cell 1, site 111", "note": "Its own metals are InZn.", "r²SCAN": 1.71, "HSE06": 1.72, "DD-PBE0": 1.73, "HISS": 1.82, "HSE06, relaxed": 1.72}, {"member": "cell 1, site 145", "note": "Its own metals are InZn.", "r²SCAN": 1.71, "HSE06": 1.72, "DD-PBE0": 1.73, "HISS": 1.82, "HSE06, relaxed": 1.72}, {"member": "cell 2, site 116", "note": "Its own metals are In2Zn2.", "r²SCAN": 1.21, "HSE06": 1.16, "DD-PBE0": 1.15, "HISS": 1.1, "HSE06, relaxed": 1.16}, {"member": "cell 2, site 166", "note": "Its own metals are InGa.", "r²SCAN": 1.83, "HSE06": 1.77, "DD-PBE0": 1.75, "HISS": 1.73, "HSE06, relaxed": 1.73}, {"member": "cell 3, site 116", "note": "Its own metals are Zn2.", "r²SCAN": 0.62, "HSE06": 0.61, "DD-PBE0": 0.62, "HISS": 0.68, "HSE06, relaxed": 0.63}, {"member": "cell 3, site 93", "note": "Its own metals are InZn2.", "r²SCAN": 0.68, "HSE06": 0.58, "DD-PBE0": 0.57, "HISS": 0.49, "HSE06, relaxed": 0.58}, {"member": "cell 4, site 130", "note": "Its own metals are InGa.", "r²SCAN": 1.01, "HSE06": 1.02, "DD-PBE0": 0.97, "HISS": 0.84, "HSE06, relaxed": 1.02}, {"member": "cell 4, site 86", "note": "Its own metals are InGa.", "r²SCAN": 1.01, "HSE06": 1.02, "DD-PBE0": 0.97, "HISS": 0.83, "HSE06, relaxed": 1.02}, {"member": "cell 5, site 152", "note": "Its own metals are InZn2. Its defect led to a lower form of the cell.", "r²SCAN": 1.43, "HSE06": 1.47, "DD-PBE0": 1.5, "HISS": 1.61, "HSE06, relaxed": 1.48}, {"member": "cell 5, site 166", "note": "Its own metals are InZn.", "r²SCAN": 1.6, "HSE06": 1.67, "DD-PBE0": 1.67, "HISS": 1.67, "HSE06, relaxed": 1.68}, {"member": "cell 6, site 156", "note": "Its own metals are In2Zn.", "r²SCAN": 1.28, "HSE06": 1.24, "DD-PBE0": 1.23, "HISS": 1.2, "HSE06, relaxed": 1.24}, {"member": "cell 6, site 164", "note": "Its own metals are InGa.", "r²SCAN": 0.91, "HSE06": 0.86, "DD-PBE0": 0.86, "HISS": 0.83, "HSE06, relaxed": 0.87}, {"member": "cell 7, site 136", "note": "Its own metals are InZn.", "r²SCAN": 0.73, "HSE06": 0.75, "DD-PBE0": 0.78, "HISS": 0.84, "HSE06, relaxed": 0.74}, {"member": "cell 7, site 152", "note": "Its own metals are InGaZn. It starts from a lower form than the first search's, into which it settled.", "r²SCAN": 0.41, "HSE06": 0.35, "DD-PBE0": 0.35, "HISS": 0.31, "HSE06, relaxed": 0.36}, {"member": "cell 8, site 127", "note": "Its own metals are Zn3.", "r²SCAN": 1.15, "HSE06": 1.29, "DD-PBE0": 1.34, "HISS": 1.48, "HSE06, relaxed": 1.27}, {"member": "cell 8, site 85", "note": "Its own metals are In2Zn.", "r²SCAN": 1.39, "HSE06": 1.53, "DD-PBE0": 1.62, "HISS": 1.88, "HSE06, relaxed": 1.54}], "agreement": {"margin": 0.05, "all methods": {"on_each_member's_sign": {"agree": 16, "disagree": 0}, "on_each_pair's_order": {"agree": 99, "disagree": 9, "too_close_to_tell": 12}}, "HSE06 against r²SCAN": {"on_each_member's_sign": {"agree": 16, "disagree": 0}, "on_each_pair's_order": {"agree": 109, "disagree": 1, "too_close_to_tell": 10}, "mean_difference": 0.005, "mean_absolute_difference_as_percent_of_the_mean_size": 4.4, "mean_absolute_difference_in_changes_between_members_as_percent_of_their_mean_size": 15.1}, "DD-PBE0 against r²SCAN": {"on_each_member's_sign": {"agree": 16, "disagree": 0}, "on_each_pair's_order": {"agree": 110, "disagree": 2, "too_close_to_tell": 8}, "mean_difference": 0.01, "mean_absolute_difference_as_percent_of_the_mean_size": 6.1, "mean_absolute_difference_in_changes_between_members_as_percent_of_their_mean_size": 20.4}, "HISS against r²SCAN": {"on_each_member's_sign": {"agree": 16, "disagree": 0}, "on_each_pair's_order": {"agree": 102, "disagree": 9, "too_close_to_tell": 9}, "mean_difference": 0.0281, "mean_absolute_difference_as_percent_of_the_mean_size": 13.2, "mean_absolute_difference_in_changes_between_members_as_percent_of_their_mean_size": 42.2}, "HSE06, relaxed against r²SCAN": {"on_each_member's_sign": {"agree": 16, "disagree": 0}, "on_each_pair's_order": {"agree": 108, "disagree": 1, "too_close_to_tell": 11}, "mean_difference": 0.005, "mean_absolute_difference_as_percent_of_the_mean_size": 4.5, "mean_absolute_difference_in_changes_between_members_as_percent_of_their_mean_size": 15.6}}}]}